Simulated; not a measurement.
{"formula": "VOF3", "space_group": "Pca2_1", "property": "relaxed structure and formation energy", "method": {"name": "r²SCAN+rVV10", "program": "dft", "known_error": "On crystals of molecules or chains in our tests, it missed measured formation enthalpies by 0.07 eV per atom and volumes by 3% on average; but in 131 F-rich crystals, r²SCAN+rVV10, mostly without a U, made every volume smaller than the measured one, by 6% on average. Its competing phases and elements may have used any of our builds. Put on one zero, their energies agreed within 0.13 meV per atom in nine of ten, but about one magnetic run in fifty ended in another state."}, "notes": ["The hull is built from a list of measured and predicted phases of these elements, in the same method. Most of those were relaxed by a learned potential and then loosely by DFT, which in a few left the potential's cell as it was.", "In our tests the cohesive energies of 22 transition metals missed by 0.4 eV per atom on average, and a compound carries its elements' errors in proportion.", "A label such as F1 counts that element's sites, in the structure's order.", "The formation energy is relative to bcc V, O₂ molecules and F₂ molecules.", "In our tests on thirteen oxides of pentavalent V, the gap in r²SCAN was from 13% narrower than the measured one to 30% wider, and more often wider."], "caution": "Some of these results are doubtful; see the notes after them.", "values": {"formation_energy_eV_per_atom": -2.842, "energy_above_hull_meV_per_atom": 49, "cohesive_energy_eV_per_atom": 4.93, "band_gap_eV": 3.44, "gap_is_direct": true, "least_direct_gap_eV": 3.44, "density_g_per_cm3": 2.95, "volume_Å3_per_atom": 13.94, "magnetic_order": "none", "dimensions_of_bonding": 1, "is_polar": true, "nearest_neighbours_Å": {"V–O": 1.56, "V–F": 1.73}, "neighbours": {"V": "1 O at 1.56 Å and 4 F (2 at 1.73, 1 at 1.92 and 1 at 1.94 Å) [VOF₄ square pyramid]", "O": "1 V at 1.56 Å", "F1": "1 V at 1.73 Å", "F2": "1 V at 1.73 Å", "F3": "2 V at 1.92 and 1.94 Å (135° apart)"}, "shortest_distances_of_other_pairs_Å": {"V–V": 3.56}, "lowest_mixture_of_other_formulas": [{"formula": "V6O5F19", "space_group": "P1", "share_of_atoms": 0.857, "formation_energy_eV_per_atom": -2.917, "structure_is_from": "the Materials Project"}, {"formula": "V2O3F4", "space_group": "C2/c", "share_of_atoms": 0.129, "formation_energy_eV_per_atom": -2.801, "structure_is_from": "our own calculations"}, {"formula": "O2", "space_group": "C2/m", "share_of_atoms": 0.014, "formation_energy_eV_per_atom": -0.068, "structure_is_from": "the Materials Project"}], "energy_above_that_mixture_meV_per_atom": 20}, "measured": ["Measured on VOF3 (phase not stated): density 2.46 g/cm³ (292 K).", "Measured on VOF3 (phase not stated): density 2.459 g/cm³ (293 K, pycnometry).", "Measured on VOF3 (P21/c): volume 13.02 Å³/atom (183 K, diffraction)."], "structure": {"cell": {"a": 7.087, "b": 4.869, "c": 8.077}, "sites": [["V", "4a", -0.0194, 0.03, 0], ["O", "4a", 0.0486, 0.8516, 0.3219], ["F", "4a", 0.0843, 0.72, 0.641], ["F", "4a", 0.0703, 0.7009, 0.9792], ["F", "4a", 0.2602, 0.1406, 0.5355]], "relaxed_in": "r²SCAN+rVV10", "before_relaxation": {"source": "a calculated one from the Materials Project", "space_group": "Pca2_1", "cell": {"a": 7.312, "b": 5.335, "c": 8.575}, "sites": [["V", "4a", 0.0034, 0.0273, 0], ["O", "4a", 0.0232, 0.8683, 0.3266], ["F", "4a", 0.0446, 0.7258, 0.631], ["F", "4a", 0.0921, 0.7194, 0.9874], ["F", "4a", 0.2346, 0.1196, 0.5345]]}}, "notes_on_the_results": {"notes": ["DFT reaches this structure both by itself and after a learned potential has taken the relaxation's first steps. No distortion of lower symmetry was looked for, except any that an order of spins or orbitals brings, so the crystal may be unstable against one.", "Through its 1 O and 4 F, V shares corners with 2 V (V–F–V 135°).", "The strongest bonds, judged by their lengths, form chains, and the shortest contact between those is F–F at 2.67 Å.", "The crystal lies 49 meV per atom above another structure of this formula, one from our own calculations in space group P2_1/c. That structure has a formation energy of −2.891 eV per atom and 12.7 Å³ per atom, and is listed with 20 atoms in its primitive cell. On its own mesh of k-points, that structure's gap is 3.8 eV in r²SCAN+rVV10.", "Another structure of this formula, one from the Materials Project in space group P2_1/c, lies 32 meV per atom below the crystal.", "No moments survive from a start with parallel spins.", "The band gap is direct, at the zone-boundary point k = (0, 0.5, 0). The conduction bands are as low at Γ, to within 0.01 eV. Here k is in the reciprocal axes of the conventional cell."]}, "run_times": {"relaxation_and_ground_state": ["The learned potential PET-OMat, first guess at the structure, which DFT may not use (20 atoms): 14 s on 4 vCPUs (AMD EPYC).", "r²SCAN+rVV10 single point, 2 runs (20 atoms, 36 k-points, spin-polarised): 48 to 52 s each on 4 vCPUs (Intel Xeon).", "r²SCAN+rVV10 relaxation, 5 runs (20 atoms): from 15 s (24 k-points, 8 steps) to 22 s (36 k-points, 10 steps) on 16 vCPUs (Intel Xeon), summing to 88 s.", "r²SCAN+rVV10 single point with band energies, 2 runs (20 atoms, 54 k-points): 13 s (bands at 72 k-points) and 14 s (bands at 16 k-points) on 16 vCPUs (Intel Xeon).", "r²SCAN+rVV10 single point with band energies (20 atoms, 54 k-points, bands at 7 k-points): 26 s on 4 vCPUs (Intel Xeon).", "Together these used 40 vCPU-minutes."]}}